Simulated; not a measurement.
{"formula": "Cu2IrO5", "space_group": "C2/c", "property": "Bader charges", "method": {"name": "r²SCAN, with Bader's analysis of the density", "program": "our DFT code", "known_error": "In our tests on over 100 crystals, our DFT code's and VASP's mean charges of an element differed by 0.01 e in the median, and by about 0.3 e at most, in perchlorates, where our DFT code's match a calculation with all the electrons."}, "notes": ["Sites are numbered by element in the order of the structure's list, and are given only where an element's atoms differ by 0.05 e or more.", "A Bader charge is not an oxidation state: in a salt it's usually smaller, and in an alloy it also counts how the atoms share the space.", "Our own script averages the atoms' charges, and gives any maximum of the density on a bond between two like atoms of a non-metal or metalloid to those atoms.", "Electrons between the atoms, as in an electride, count as an atom's unless the density has a maximum there.", "The values leave out spin–orbit coupling.", "The remaining notes are on the crystal's structure and ground state.", "r²SCAN binds monovalent Cu in oxides too weakly against divalent Cu and the metal, by about 0.1 eV for each Cu atom in our test against measurement. So it makes Cu₂O unstable against CuO and Cu, though the real one is stable.", "Without a U, r²SCAN can turn an insulating oxide or halide with moments into a metal.", "r²SCAN can give a metal moments that are too large, or that the real one lacks, and can choose the wrong order."], "caution": "The crystal's structure or ground state is in some doubt; see the notes after the results.", "values": {"mean_charges_e": {"Cu": 1.32, "Ir": 2.07, "O": -0.94}, "charges_of_unlike_sites_e": {"O1": -0.95, "O2": -0.97, "O3": -0.91}, "mean_basin_volumes_Å3": {"Cu": 8.4, "Ir": 11.2, "O": 10.9}}, "structure": {"cell": {"a": 9.669, "b": 5.281, "c": 6.977, "beta": 111.84}, "sites": [["Cu", "8f", 0.1281, 0.4767, 0.2183], ["Ir", "4a", 0, 0, 0], ["O", "4e", 0, 0.8306, 0.25], ["O", "8f", 0.0781, 0.3366, 0.4507], ["O", "8f", 0.1899, 0.1389, 0.1454]], "relaxed_in": "r²SCAN", "starting_structure": "a calculated one from the Alexandria database"}, "ground_state": {"method": "r²SCAN", "program": "our DFT code", "energy_above_hull_meV_per_atom": 70, "magnetic_order": "antiferromagnetic"}, "notes_on_the_results": {"notes": ["The remaining notes are on the crystal's structure and ground state.", "In its magnetic order, a distortion strains the crystal by up to 1.0% and shifts atoms by up to 0.05 Å, which is averaged out in the structure that is given."]}, "run_times": {"this_property": ["Our DFT code, r²SCAN single point with Bader charges (32 atoms, 270 k-points, spin-polarised): 4.9 min on 16 vCPUs (AMD EPYC)."]}}